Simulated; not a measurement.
{"formula": "Ba2OSe", "space_group": "Pmn2_1", "property": "point defect", "of": {"defect": "interstitial Ba"}, "method": {"name": "r²SCAN+rVV10 supercell at one k-point, searched from several starting structures in PBEsol, corrected for its size, and set against HSE06's band edges", "program": "VASP 6.6.1, with our DFT code for the band edges and the permittivity, and pydefect 0.10.1 for the correction"}, "notes": ["Charges from +2 to −2 were calculated, in a supercell of 48 atoms whose images lie 10.7 Å apart. There, at one mean-value k-point, away from Γ, VASP relaxed eleven defect structures with PBEsol, and then, with r²SCAN+rVV10, the best at each charge that the defect held. A relaxation stops, often at its first step in the second functional, once it is predicted to gain under 4 meV more in the first or 8 meV in the second, and that gain is counted. One that runs out of steps may have up to 50 meV left. The size correction (after Kumagai and Oba) uses a static permittivity of 13 to 22 by axis.", "Only its likeliest places were calculated, so a lower one may have been missed. Only the nearest neighbours are listed, so longer bonds may be left out.", "The remaining notes are on the crystal's structure and ground state.", "The gap in r²SCAN+rVV10 is typically 20 to 30% too narrow, by our tests."], "caution": "Some of these results are doubtful; see the notes after them.", "structure": {"cell": {"a": 4.107, "b": 8.483, "c": 6.553}, "sites": [["Ba", "2a", 0, 0.07, 0], ["Ba", "2a", 0, 0.6508, 0.0856], ["O", "2a", 0, 0.1251, 0.6207], ["Se", "2a", 0, 0.6479, 0.5933]], "relaxed_in": "r²SCAN+rVV10", "starting_structure": "a calculated one from the Open Quantum Materials Database"}, "values": {"stable_charges": null, "transition_levels": null}, "ground_state": {"method": "r²SCAN+rVV10", "program": "our DFT code", "energy_above_hull_meV_per_atom": 104, "magnetic_order": "none"}, "notes_on_the_results": {"notes": ["The band edges are HSE06's, by our DFT code, 2.9 eV apart. Aligned by the mean electrostatic potential, HSE06's valence-band top lies 0.37 eV below r²SCAN+rVV10's, and its conduction-band bottom 0.29 eV above r²SCAN+rVV10's, whose gap is 2.24 eV with the supercell's settings. Unless it is said below, a deep level stays put while those edges move, so its depth changes by that edge's shift.", "The defect's levels aren't settled, since at a charge of −2 the whole cell rearranged. Started from the same rearrangement, the perfect supercell gains nothing that matters in PBEsol, so the rearrangement is the defect's own, and reaches too far for this cell.", "The study goes on without counting those runs of the defect, so none of the numbers below is settled. As the Fermi level rises through the gap, the defect's charge goes from +2 to +1, then 0. (+2/+1) lies 2.40 eV above the valence-band top and 0.50 eV below the conduction-band bottom: its electron traps itself on and around one Ba (one with 1 O and 3 Se neighbours), though it is at the point of spreading. That comes from the closed shell's own orbital, counted from the band edge, which avoids the self-interaction that spreads such a carrier. This level moves with that edge, so HSE06's shift is no part of its depth. In our tests an electron that spreads this far over its neighbours came out up to 1 eV deeper than in HSE06, where that charge often wasn't stable. (+1/0) isn't settled: at a charge of 0, a further electron may well be held like the one before it, but this method can't show by how much. It isn't known whether the defect can turn negative.", "At a charge of +2, it has 1 O at 2.42 Å and 3 Se at 2.91 to 3.06 Å, and 2 Ba atoms have moved 0.7 Å away from it. At a charge of +1 the defect has the trapped electron. 27% of its orbital is on one Ba, with 30% in all on three more Ba nearby. The first Ba's bond to O, of 2.42 Å, lengthens by 0.04 Å, and its 3 bonds to Se, of 2.91 to 3.06 Å, lengthen by 0.06 Å.", "Formation energy, not settled: 1.37 eV with the Fermi level in mid-gap (−1.53 eV at the valence-band top and 3.75 eV or less at the conduction-band bottom), under the conditions of growth that favour the defect most, with a chemical potential, counted from the element at 0 K, of 0.00 eV for Ba, in equilibrium with elemental Ba. Under the conditions that favour it least, it costs 3.72 eV more. Where the energy is below zero, the defect would form until it had moved the Fermi level. These energies put the crystal 104 meV per atom above its competing phases of other formulas, so it is taken as level with them, which narrows the chemical potentials' range or fixes them.", "At a charge of +1 the defect can capture a hole from the valence-band top, which frees 2.40 eV. Its luminescence isn't settled, since its levels aren't, so these numbers are only for information. The atoms then move, by 3.6 amu^½ Å in mass-weighted distance, and give 0.50 eV to phonons, so the emission peaks at 1.90 eV. Of that relaxation, 0.25 eV is the correction for the cell's size, mostly for the ions' polarisation beyond it. The motion and its forces are only those within the cell. By the forces that set off that motion, the phonons' mean energy is 29 meV, and so the Huang–Rhys factor is 17. That makes the band 0.28 eV wide at half its height in the cold, and 0.40 eV at 300 K. The two states' parabolas cross 1.8 eV up, which is the classical barrier to capture without light. Any error in HSE06's gap passes into these energies.", "At a charge of −2 at least one starting structure didn't settle, or rearranged the whole cell, and is left out.", "These further numbers aren't settled. A state at a charge of −2 isn't counted, since the whole cell rearranged. A state at a charge of 0 isn't counted, since this method can't put a further, loosely held electron on the same footing as the trapped first one. If they are counted, then by r²SCAN+rVV10's own states, at +2, +1, 0, −1 and −2, without the trapped one, (+1/−2) lies 0.03 eV below the conduction-band bottom, and (+1/0) lies 0.02 eV inside the conduction band. A carrier in a wide orbital is counted from its band edge there, and moves with it from r²SCAN to HSE06. The energy of so spread an electron depends on the cell. At its one k-point, the perfect crystal's lowest empty level lies 0.39 eV above the conduction-band bottom.", "The remaining notes are on the crystal's structure and ground state.", "Another structure of this formula, one built by analogy with a form of Ba₂OTe, in space group P4/nmm, lies 75 meV per atom below the crystal."], "on_the_method": {"known_error": "This sort of defect wasn't checked systematically, but donors' levels deeper than 0.1 eV were 0.4 eV from measured ones on average, and anion vacancies' 0.6 eV; formation energies were 0.5 eV off for Schottky and Frenkel pairs, nearly all in halides, and a like calculation of neutral oxygen vacancies was 0.8 eV off."}}, "run_times": {"this_property": ["Our DFT code, r²SCAN single point, 2 runs (8 atoms): 15 s (54 k-points) and 27 s (168 k-points) on 4 vCPUs (Intel Xeon).", "Our DFT code, r²SCAN single point with band energies, 3 runs (8 atoms): from 15 s (54 k-points, bands at 4 k-points) to 45 s (54 k-points, bands at 84 k-points) on 4 vCPUs (Intel Xeon), summing to 77 s.", "Our DFT code, HSE06 single point with band energies (8 atoms, 54 k-points, bands at 4 k-points): 80 s on 16 vCPUs (Intel Xeon).", "Our DFT code, r²SCAN DFPT Γ-point phonons, permittivity and Born charges with their ground state (8 atoms, 72 k-points, further k-points of its own for the field's response): 55 s on 16 vCPUs (Intel Xeon).", "pydefect, finite-size charge corrections, 16 runs: 2 to 3 s each on 4 vCPUs, summing to 34 s.", "Its runs, timed or not, include those on the perfect crystal, and any on an element, but not those behind its hull of competing phases."]}}